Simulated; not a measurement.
{"formula": "KFeF3", "space_group": "Cmmm", "property": "refractive index and optical absorption", "method": {"name": "r²SCAN+U by independent particles, moved to HSE06's gap, without excitons, local fields, phonons or spin–orbit coupling", "program": "dft", "known_error": "We have no test on magnets, and in our tests on 54 other crystals with direct gaps over 1.2 eV, it missed the refractive index measured below the gap by 3% on average."}, "notes": ["In a magnet one shift for all transitions is crude, and those within an ion's own shell, which colour many such crystals, are missing.", "The onsets share the error of HSE06's gap. In our tests on 44 magnetic insulators of 3d metals, HSE06 missed the measured gap, mostly an edge of absorption, by 0.7 eV on average, and was usually too wide.", "The remaining notes are on the crystal's structure and ground state.", "In our tests on five chlorides and bromides, the gap in r²SCAN with a U was up to 1.5 eV too narrow. We have tested no fluoride, whose gap may be several eV too narrow.", "r²SCAN+U can choose the wrong magnetic order, or give one to a crystal that really has none.", "With a U, an order of the d orbitals can distort a crystal far more than it really does."], "structure": {"cell": {"a": 5.673, "b": 5.9, "c": 4.172}, "sites": [["K", "2a", 0, 0, 0], ["Fe", "2c", 0.5, 0, 0.5], ["F", "2b", 0.5, 0, 0], ["F", "4f", 0.25, 0.25, 0.5]], "relaxed_in": "r²SCAN+U (U = 2.5 eV on Fe)", "starting_structure": "a measured one from the Crystallography Open Database"}, "values": {"refractive_index_at_long_wavelengths": 1.5, "electronic_permittivity": 2.26, "refractive_index_at_589_nm": 1.51, "refractive_index_at_589_nm_by_polarisation": {"along a": 1.52, "along b": 1.51, "along c": 1.51}, "birefringence_at_long_wavelengths": 0.012, "birefringence_at_589_nm": 0.012, "abbe_number": 67, "onset_of_direct_absorption_at_1_per_μm_eV": 5.95, "onset_above_band_gap_eV": 2.11, "onset_of_direct_absorption_at_10_per_μm_eV": 6.02, "direct_absorption_at_589_nm_per_μm": 0, "efficiency_of_an_ideal_solar_cell_0.5_μm_thick_by_direct_absorption_percent": 0.0}, "ground_state": {"method": "r²SCAN+U", "program": "dft", "energy_above_hull_meV_per_atom": 0, "magnetic_order": "antiferromagnetic"}, "notes_on_the_results": {"notes": ["Every transition is moved up by 0.63 eV, which makes the least direct gap 3.87 eV, as in HSE06. The band gap in HSE06 is 3.85 eV, and without phonons nothing is absorbed between the two.", "The transition across r²SCAN+U's least direct gap is forbidden or nearly so: its Kane energy 2|p|²/m is under 0.01 eV. No transition at that point up to 3.0 eV higher has a mean Kane energy of 1 eV.", "Direct absorption that is under 1 per μm, but can still matter in a thick piece, begins at the least direct gap of 3.87 eV.", "Some polarisation reaches 1 per μm at 5.94 eV, and at 6.13 eV all of them do, a spread of 0.19 eV. By axis, it is first reached at 6.09 eV along a, 6.13 eV along b and 5.94 eV along c.", "Up to 11 eV, the mean ε₂, smoothed, has peaks of 0.30 at 6.1 eV, 1.1 at 7.3 eV and 1.4 at 8.7 eV.", "The remaining notes are on the crystal's structure and ground state.", "The crystal's relaxation began in space group Pm-3m with 5 atoms in the primitive cell, and didn't keep that symmetry."]}, "run_times": {"this_property": ["HSE06 single point with band energies (10 atoms, 48 k-points, bands at 3 k-points, spin-polarised): 18 s on 16 vCPUs (AMD EPYC).", "r²SCAN+U single point with independent-particle optics, 2 runs (10 atoms, 300 k-points, spin-polarised): 49 s (1 k-point for the optics, 27 empty bands) and 6.5 min (41 empty bands) on 4 vCPUs (AMD EPYC).", "Together these used 34 vCPU-minutes."]}}